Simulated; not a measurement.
{"formula": "Ag4Au3Ga2", "space_group": "C2/m", "property": "Mössbauer parameters", "of": {"nucleus": "197Au"}, "method": {"name": "r²SCAN", "program": "dft", "known_error": "Those of linear gold(I) were 11 to 38% too small, and those of square-planar gold(III) up to 1.9 mm/s off, most of all where the measured one is near zero."}, "notes": ["Spin–orbit coupling is left out, which can move the gradients at and beside Au. In our tests it moved some heavy elements' by next to nothing, and Bi's in Bi₂Se₃ by over half."], "structure": {"cell": {"a": 9.48, "b": 4.198, "c": 8.554, "beta": 115.85}, "sites": [["Ag", "4i", 0.0153, 0, 0.6711], ["Ag", "4i", 0.3402, 0, 0.0982], ["Au", "2a", 0, 0, 0], ["Au", "4i", 0.3256, 0, 0.4369], ["Ga", "4i", 0.3345, 0, 0.7665]], "relaxed_in": "r²SCAN", "starting_structure": "a calculated one from the Alexandria database"}, "values": {"sites": {"Au1": {"isomer_shift_mm_per_s": null, "quadrupole_splitting_mm_per_s": -1.7, "Vzz_1e21_V_per_m2": -14.9, "asymmetry": 0.69, "Vzz_axis": "at 87° to its shortest bond (to Ga)"}, "Au2": {"isomer_shift_mm_per_s": null, "quadrupole_splitting_mm_per_s": 0.87, "Vzz_1e21_V_per_m2": 7.89, "asymmetry": 0.53, "Vzz_axis": "at 53° to its shortest bond (to Ga)"}}}, "ground_state": {"method": "r²SCAN", "program": "dft", "energy_above_hull_meV_per_atom": 56, "magnetic_order": "none"}, "notes_on_the_results": {"notes": ["The parameters are for atoms at rest. Velocities are for the γ ray of 77.3 keV. The splitting has the sign of eQVzz, for the ground level's tabulated quadrupole moment Q of +547 mb (Stone, IAEA, INDC(NDS)-0833, 2021). A site's number counts its element's sites in the structure's order.", "At Au1 the isomer shift comes out as +1.71 mm/s.", "At Au2 the isomer shift comes out as +1.29 mm/s.", "By Löwdin's projections in the DFT code, Au1's d orbitals hold 9.70 electrons, and dxy + dx²−y² − (dxz + dyz)/2 − dz² is −0.05, with z along the axis of Vzz; Au2's d orbitals hold 9.71 electrons, and dxy + dx²−y² − (dxz + dyz)/2 − dz² is +0.02, with z along the axis of Vzz. These counts move charge from anions to cations, so they compare only between sites with like neighbours, and to about 0.03 electron. A positive imbalance makes Vzz more positive, but uneven p orbitals, which aren't counted, often outweigh it.", "The isomer shift is against a source in Pt, from the density at the nucleus by a straight line that is fitted to the measured shifts of 12 sites. It misses those by nearly a fifth of their range, so the shift isn't given as a value."]}, "run_times": {"this_property": ["r²SCAN single point with electric field gradients (9 atoms, 2,880 k-points): 42 s on 16 vCPUs (Intel Xeon).", "r²SCAN single point with electric field gradients on a coarser k-mesh as a check (9 atoms, 1,200 k-points): 1.8 min on 4 vCPUs (Intel Xeon).", "r²SCAN single point (9 atoms, 576 k-points): 23 s on 16 vCPUs (AMD EPYC).", "Together these used 25 vCPU-minutes."]}}